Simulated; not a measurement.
{"formula": "NiPd3Cu12", "space_group": "P4/mmm", "property": "orbital make-up of the electronic states", "method": {"name": "r²SCAN, with Löwdin's projections of the states", "program": "our DFT code", "known_error": "In our tests on 61 crystals, our DFT code and VASP agreed within 0.05 eV on a centre and 1 point on a share nine times in ten, but another choice of orbitals often changes a share by 10 to 60% of itself, and typically moves a centre by 0.1 eV, or by 0.3 for an early metal's d and 0.7 for a metal's p."}, "notes": ["Our DFT code projects the states on free atoms' orbitals, made orthogonal by Löwdin's method, and our own script averages over energy, so counts and shares are approximate.", "A shell's centre is the mean energy of the middle 80% of its filled states, over all its element's atoms, and its marks are the means around their 10% and 90% points. Its count includes its share of the bonds, so a formally empty shell has one too.", "Energies are from the Fermi level, and states are counted down to −12 eV. A shell may have gaps between its marks, so its centre is a mean and needn't be a level. Weight in a distant band can pull a mark far out, and the centre too.", "Densities of states are of both spins, and are converged to about 5%, except beside narrow peaks and in dips. Those at the Fermi level are averaged over about 0.1 eV, so beside a steep edge they take in its tail."], "caution": "Some of these results are doubtful; see the notes after them.", "structure": {"cell": {"a": 3.65, "c": 14.5}, "sites": [["Ni", "1a", 0, 0, 0], ["Pd", "1b", 0, 0, 0.5], ["Pd", "2g", 0, 0, 0.2448], ["Cu", "1c", 0.5, 0.5, 0], ["Cu", "1d", 0.5, 0.5, 0.5], ["Cu", "2h", 0.5, 0.5, 0.2445], ["Cu", "4i", 0, 0.5, 0.1169], ["Cu", "4i", 0, 0.5, 0.3723]], "relaxed_in": "r²SCAN", "starting_structure": "a calculated one from the Alexandria database"}, "values": {"filled_shells": {"Ni 3d": {"electrons_per_atom": 9.0, "centre_eV": -1.21, "lower_mark_eV": -3.4, "upper_mark_eV": -0.4}, "Pd 4d": {"electrons_per_atom": 9.5, "centre_eV": -3.01, "lower_mark_eV": -5.0, "upper_mark_eV": -1.0}, "Cu 3d": {"electrons_per_atom": 9.8, "centre_eV": -2.6, "lower_mark_eV": -4.2, "upper_mark_eV": -1.2}}, "states_at_the_fermi_level_per_eV_per_atom": 0.42, "mean_states_per_eV_per_atom_in_ranges_from_the_fermi_level": {"−1.5 to 0 eV": 1.5, "−0.3 to 0 eV": 0.42, "0 to 0.3 eV": 0.33, "0 to 1.5 eV": 0.25}, "shares_at_the_fermi_level_percent": {"Cu 3d": 32, "Ni 3d": 11, "Pd 4d": 8, "the rest": 49}, "states_at_the_fermi_level_per_eV_per_atom_of_its_element": {"Ni 3d": 0.72, "Pd 4d": 0.17, "Cu 3d": 0.18}}, "ground_state": {"method": "r²SCAN", "program": "our DFT code", "energy_above_hull_meV_per_atom": 13, "magnetic_order": "none"}, "notes_on_the_results": {"notes": ["Within 1.5 eV of the Fermi level the density of states, per eV and atom and averaged over about 0.1 eV, is highest (3.06) at −1.45 eV. Within 1.5 eV of the Fermi level it is lowest (0.18) at +0.85 eV.", "The rest of the states lies in shells that aren't named, such as most elements' outer s, or in no orbital, as between the atoms. At the Fermi level it is so large that the named shells are a poor description. Most metals' empty p shells aren't projected on, so their neighbours' counts and shares take in part of that weight."]}, "run_times": {"this_property": ["Our DFT code, r²SCAN single point with density of states (16 atoms, 300 k-points, 1,620-point k-mesh for the density of states): 65 s on 16 vCPUs (Intel Xeon)."]}}